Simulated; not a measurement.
{"material": "amorphous Ti₆₂Pb₃₈ oxide", "family": "optical oxide films and glasses", "design": {"base": "Ti", "second": "Pb", "second_percent": 38, "third": null, "third_percent": 0, "fourth": null, "fourth_percent": 0}, "nominal_atomic_percent": {"O": 61.83, "Pb": 14.5, "Ti": 23.66}, "method": "One cell of this glass, which learned potentials quenched from the melt and DFT then relaxed. One cell's values scatter about the glass's. Springs kept the hot anions from pairing. So fast a quench leaves more disorder than a real glass has, and the composition may really crystallise or unmix. VASP then calculated the cells in r²SCAN+rVV10 at one k-point, without spin. A cell counts as relaxed if no force is over 0.15 eV/Å. A learned potential proposes how the ions follow a strain or a field, and directions in which it slides are pinned. That can leave one cell's modulus a fifth too high. The moduli are Voigt's averages, an upper bound. Neighbours are counted within 1.32 times the cation's usual distance to its three nearest anions, and their means are over the cations. The mean bond length averages each kind of bond's median. The formation energy is from the elements' crystals and molecules, whose runs had their own cutoff and k-meshes, with no correction. The electrons' responses are plain r²SCAN's. The spectrum is of independent electrons on a finer mesh, with the empty bands raised by HSE06's shift. Tauc's line is fitted where α is 30,000 to 200,000 per cm, and no gap is given where it ends well below the cells' lowest transitions. The index is at 633 nm, from ε∞ in a finite field, with that spectrum's dispersion.", "check_against_measurements": {"summary": "Against measurements on dense films and bulk glasses of oxides and oxynitrides, this method's mean error, and its root-mean-square error in a change, were: density 1% low and 5% (45 cases); Young's modulus 18% low and 21% (29 cases); index 1% high and 3% (34 cases); dielectric constant κ 3% low and 37% (76 cases); Tauc gap 13% low and 23% (31 cases, and 1 with no value). Over amorphous materials of all sorts, they were 1% high and 2% for 50 bond lengths, and 1% high and 13% for 53 coordination numbers. No formation energy or thermal conductivity was compared.", "properties": {"density": {"bar": "met", "least_change_taken_as_resolved": "12%"}, "Young's modulus": {"bar": "missed, with an error in a change of 21% (23% among films), against a bar of 11% and 64% for predicting no change", "least_change_taken_as_resolved": "26%"}, "refractive index": {"bar": "missed, with an error in a change of 4.1% among films, against a bar of 3.5% and 19% for predicting no change", "least_change_taken_as_resolved": "7%"}, "dielectric constant κ": {"bar": "missed, with an error in a change of 37% (45% among films), against a bar of 15% and 90% for predicting no change", "least_change_taken_as_resolved": "57%"}, "Tauc gap": {"bar": "missed, with an error in a change of 23%, against a bar of 9% and 39% for predicting no change", "least_change_taken_as_resolved": "26%"}, "mean bond length": {"bar": "missed, with an error in a change of 2.7% among films, against a bar of 2% and 22% for predicting no change", "least_change_taken_as_resolved": "4%"}, "mean coordination number": {"bar": "missed, with an error in a change of 13% (15% among films), against a bar of 10% and 69% for predicting no change", "least_change_taken_as_resolved": "17%"}}}, "atoms_in_the_cell": {"O": 63, "Pb": 15, "Ti": 24}, "density_g_per_cm3": 5.845, "youngs_modulus_gpa": 54.622, "mean_coordination": 5.513, "mean_bond_length_angstrom": 2.169, "formation_energy_ev_per_atom": -2.718, "bulk_modulus_gpa": 48.242, "shear_modulus_gpa": 20.828, "failures": [], "structure_from_the_learned_potential": {"cubic_cell_side_angstrom": 11.467, "positions_angstrom": {"O": [[9.46, 8.252, 8.392], [8.454, 1.586, 0.961], [7.56, 6.428, 9.689], [6.13, 9.023, 3.794], [10.266, 9.757, 6.705], [10.256, 1.365, 4.683], [1.664, 1.358, 9.624], [1.618, 6.818, 9.744], [3.445, 5.891, 6.963], [0.638, 9.753, 0.956], [0.797, 4.021, 5.633], [11.119, 5.789, 3.505], [0.916, 10.351, 8.424], [6.512, 10.994, 8.453], [3.15, 2.486, 0.28], [1.558, 9.512, 5.372], [5.629, 6.642, 2.635], [1.044, 4.046, 11.149], [0.537, 8.13, 3.209], [10.555, 2.215, 10.451], [9.716, 9.207, 2.209], [4.082, 11.175, 9.477], [6.263, 4.681, 7.647], [3.038, 7.122, 2.429], [8.641, 6.164, 6.644], [5.89, 2.56, 0.776], [9.152, 3.392, 2.934], [8.03, 3.315, 5.646], [3.26, 11.286, 0.816], [5.549, 10.31, 6.197], [5.2, 8.138, 7.432], [7.86, 4.441, 0.72], [9.389, 10.886, 0.105], [0.634, 6.856, 0.825], [5.157, 2.204, 9.146], [8.83, 3.742, 8.396], [2.825, 8.941, 10.994], [3.282, 10.051, 7.445], [7.641, 1.537, 9.882], [2.345, 1.044, 6.987], [0.777, 4.259, 8.411], [1.83, 4.584, 2.346], [7.426, 1.268, 3.555], [8.923, 8.146, 11.312], [5.646, 0.077, 0.076], [0.887, 1.172, 1.144], [11.171, 8.829, 10.241], [7.701, 8.771, 6.262], [11.196, 6.921, 6.425], [1.312, 0.17, 3.501], [5.297, 8.988, 9.878], [1.977, 6.482, 4.691], [6.394, 3.805, 3.135], [4.058, 4.545, 4.438], [5.834, 6.585, 5.455], [4.263, 1.653, 2.809], [10.349, 5.743, 10.131], [2.986, 9.68, 2.899], [9.429, 7.886, 4.594], [5.212, 9.015, 1.165], [9.711, 11.38, 9.011], [8.967, 6.547, 2.061], [3.95, 8.096, 4.776]], "Pb": [[10.927, 10.483, 4.53], [7.459, 11.066, 1.837], [1.833, 8.212, 7.379], [4.187, 4.678, 2.076], [0.602, 2.366, 3.38], [6.798, 3.753, 9.912], [10.702, 2.456, 8.156], [10.123, 4.7, 1.191], [5.381, 2.507, 4.592], [7.415, 5.74, 3.965], [7.036, 6.984, 0.595], [2.538, 3.579, 7.095], [5.063, 6.374, 8.707], [3.296, 11.161, 5.276], [7.768, 11.029, 6.623]], "Ti": [[9.192, 1.098, 10.732], [1.747, 10.974, 1.792], [9.432, 7.799, 6.496], [4.412, 9.896, 11.171], [2.171, 8.474, 3.999], [7.931, 4.516, 7.074], [5.878, 0.764, 9.718], [8.763, 2.285, 4.284], [5.005, 9.844, 8.148], [2.373, 0.064, 8.477], [4.013, 6.149, 5.285], [10.241, 9.421, 0.47], [4.396, 1.423, 1.052], [1.252, 8.118, 11.057], [5.98, 8.535, 5.618], [0.389, 5.702, 5.216], [10.14, 7.579, 3.036], [1.411, 6.268, 2.453], [4.779, 8.262, 2.781], [9.162, 7.127, 9.803], [0.629, 5.258, 9.886], [7.406, 3.019, 1.708], [10.586, 9.932, 8.536], [1.415, 2.228, 11.198]]}}, "structure_relaxed_by_dft": {"cubic_cell_side_angstrom": 11.436, "positions_angstrom": {"O": [[9.422, 8.271, 8.385], [8.479, 1.517, 1.011], [7.468, 6.393, 9.629], [6.111, 9.062, 3.789], [10.296, 9.705, 6.675], [10.253, 1.395, 4.782], [1.706, 1.404, 9.574], [1.604, 6.806, 9.706], [3.416, 5.927, 6.939], [0.58, 9.766, 0.973], [0.836, 3.989, 5.544], [11.091, 5.761, 3.496], [0.92, 10.378, 8.402], [6.517, 10.954, 8.468], [3.163, 2.527, 0.288], [1.559, 9.528, 5.334], [5.639, 6.644, 2.654], [1.043, 4.068, 11.075], [0.514, 8.121, 3.216], [10.53, 2.179, 10.443], [9.617, 9.165, 2.19], [4.083, 11.132, 9.478], [6.174, 4.669, 7.621], [3.037, 7.095, 2.378], [8.617, 6.18, 6.76], [5.9, 2.518, 0.764], [9.158, 3.333, 2.939], [7.964, 3.357, 5.611], [3.247, 11.271, 0.801], [5.545, 10.309, 6.204], [5.207, 8.121, 7.41], [7.859, 4.376, 0.685], [9.228, 10.75, 0.034], [0.571, 6.869, 0.846], [5.111, 2.173, 9.146], [8.713, 3.69, 8.383], [2.808, 8.909, 11.025], [3.284, 10.035, 7.424], [7.62, 1.537, 9.907], [2.378, 1.064, 6.94], [0.782, 4.234, 8.321], [1.829, 4.558, 2.333], [7.438, 1.202, 3.623], [8.954, 8.006, 11.255], [5.634, 0.046, 0.11], [0.882, 1.179, 1.1], [11.172, 8.852, 10.2], [7.714, 8.802, 6.247], [11.176, 6.895, 6.407], [1.32, 0.207, 3.486], [5.259, 8.931, 9.853], [1.982, 6.473, 4.636], [6.405, 3.762, 3.111], [4.079, 4.545, 4.436], [5.847, 6.599, 5.456], [4.246, 1.674, 2.81], [10.296, 5.678, 10.046], [2.993, 9.653, 2.868], [9.359, 7.817, 4.58], [5.25, 8.986, 1.159], [9.673, 11.393, 8.92], [8.935, 6.491, 2.065], [3.94, 8.081, 4.747]], "Pb": [[10.882, 10.492, 4.512], [7.404, 10.927, 1.907], [1.818, 8.198, 7.34], [4.194, 4.651, 2.063], [0.573, 2.459, 3.413], [6.745, 3.752, 9.906], [10.626, 2.397, 8.135], [10.12, 4.667, 1.121], [5.397, 2.507, 4.627], [7.436, 5.7, 3.958], [7.01, 6.945, 0.596], [2.583, 3.554, 7.058], [5.003, 6.375, 8.727], [3.31, 11.163, 5.192], [7.78, 11.064, 6.641]], "Ti": [[9.157, 1.064, 10.748], [1.712, 10.994, 1.775], [9.421, 7.789, 6.489], [4.396, 9.859, 11.153], [2.164, 8.472, 3.972], [7.848, 4.525, 7.071], [5.867, 0.753, 9.73], [8.748, 2.266, 4.315], [5.002, 9.822, 8.139], [2.395, 0.084, 8.432], [4.037, 6.16, 5.275], [10.185, 9.359, 0.454], [4.379, 1.416, 1.059], [1.234, 8.085, 11.031], [5.993, 8.549, 5.619], [0.411, 5.69, 5.181], [10.097, 7.551, 3.021], [1.418, 6.249, 2.447], [4.781, 8.259, 2.78], [9.089, 7.046, 9.706], [0.616, 5.239, 9.782], [7.417, 2.967, 1.699], [10.569, 9.929, 8.51], [1.439, 2.248, 11.149]]}}, "run_times": ["melt and quench on the learned potential PET-MAD-S 1.6 (with VASP's single points, to correct its pressure), 6 runs (100 to 102 atoms): 4,233 to 8,040 s each on 4 vCPUs (AMD EPYC, Intel Xeon).", "r²SCAN+rVV10 relaxation in VASP, 6 runs (100 to 102 atoms): 534 to 1,602 s each on 16 vCPUs (AMD EPYC, Intel Xeon).", "r²SCAN response to a field in VASP, 4 runs (100 to 102 atoms): 1,250 to 3,125 s each on 16 vCPUs (AMD EPYC, Intel Xeon).", "r²SCAN response to a field in VASP (again, by damped steps, as the Born charges had missed their sum rule), 4 runs (100 to 102 atoms): 1,777 to 4,418 s each on 16 vCPUs (AMD EPYC, Intel Xeon).", "r²SCAN+rVV10 force constants in VASP, 4 runs (100 to 102 atoms): 792 to 1,994 s each on 16 vCPUs (AMD EPYC, Intel Xeon).", "r²SCAN+rVV10 elastic constants in VASP, 6 runs (100 to 102 atoms): 1,396 to 2,723 s each on 16 vCPUs (AMD EPYC, Intel Xeon).", "HSE06 levels in VASP, 4 runs (100 to 102 atoms): 339 to 917 s each on 16 vCPUs (AMD EPYC, Intel Xeon).", "r²SCAN optical spectrum in VASP, 4 runs (100 to 102 atoms): 781 to 1,678 s each on 16 vCPUs (AMD EPYC, Intel Xeon)."]}